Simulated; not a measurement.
{"formula": "Ni3Cr(PO4)4", "space_group": "Pm", "property": "electric field gradients and quadrupole couplings", "method": {"name": "r²SCAN+U (U = 2.4 eV on Ni and 1 eV on Cr)", "program": "our DFT code", "known_error": "In our tests on 74 crystals, none a known magnet or with a U, 83 quadrupole couplings lay typically 10% from the measured ones, but small ones can be far off, and in four salts with nearly degenerate d orbitals Fe's Mössbauer splittings were mostly 1.6 to 3 times too large."}, "notes": ["The gradients are for atoms at rest. Vzz is the tensor's principal value of largest size. A coupling is the size of eQVzz/h, for the isotope's tabulated quadrupole moment Q (Stone, IAEA, INDC(NDS)-0833, 2021). A site's number counts its element's sites in the structure's order.", "The gradients are those of the magnetic state, whose order, uneven filling of the orbitals or slight distortion can give a site a gradient or an asymmetry that the structure's symmetry forbids. Where it makes a site's atoms differ, the largest is given. An NQR line leaves out the hyperfine field of that order, which would split it.", "The remaining notes are on the crystal's structure and ground state.", "r²SCAN+U can choose the wrong magnetic order, or give one to a crystal that really has none."], "caution": "Some of these results are doubtful; see the notes after them.", "structure": {"cell": {"a": 4.691, "b": 5.647, "c": 9.691, "beta": 90.4}, "sites": [["Ni", "1a", 0, 0, 0], ["Ni", "1a", 0.3805, 0, 0.5006], ["Ni", "1b", 0.5029, 0.5, 0.9539], ["Cr", "1b", 0.8853, 0.5, 0.4524], ["P", "1a", 0.5506, 0, 0.8201], ["P", "1a", 0.853, 0, 0.3123], ["P", "1b", 0.0561, 0.5, 0.1333], ["P", "1b", 0.319, 0.5, 0.6375], ["O", "1a", 0.17, 0, 0.3305], ["O", "1a", 0.2291, 0, 0.8383], ["O", "1a", 0.6078, 0, 0.667], ["O", "1a", 0.7609, 0, 0.1634], ["O", "1b", 0.1124, 0.5, 0.289], ["O", "1b", 0.2659, 0.5, 0.7907], ["O", "1b", 0.6339, 0.5, 0.6062], ["O", "1b", 0.7334, 0.5, 0.1156], ["O", "2c", 0.156, 0.2947, 0.5601], ["O", "2c", 0.2085, 0.2893, 0.0614], ["O", "2c", 0.7097, 0.2146, 0.3936], ["O", "2c", 0.7052, 0.2111, 0.8938]], "relaxed_in": "r²SCAN+U (U = 2.4 eV on Ni and 1 eV on Cr)", "starting_structure": "a calculated one from the Alexandria database"}, "values": {"sites": {"Ni1": {"Vzz_1e21_V_per_m2": 1.36, "asymmetry": 0.79, "isotope": "61Ni", "quadrupole_coupling_size_MHz": 5.31, "highest_NQR_line_MHz": 2.92}, "Ni2": {"Vzz_1e21_V_per_m2": -8.25, "asymmetry": 0.05, "isotope": "61Ni", "quadrupole_coupling_size_MHz": 32.3, "highest_NQR_line_MHz": 16.2}, "Ni3": {"Vzz_1e21_V_per_m2": 1.84, "asymmetry": 0.42, "isotope": "61Ni", "quadrupole_coupling_size_MHz": 7.22, "highest_NQR_line_MHz": 3.71}, "Cr": {"Vzz_1e21_V_per_m2": -10.0, "asymmetry": 0.9, "isotope": "53Cr", "quadrupole_coupling_size_MHz": 36.3, "highest_NQR_line_MHz": 20.4}, "P1": {"Vzz_1e21_V_per_m2": 1.93, "asymmetry": 0.76}, "P2": {"Vzz_1e21_V_per_m2": -4.21, "asymmetry": 0.63}, "P3": {"Vzz_1e21_V_per_m2": 0.99, "asymmetry": 0.67}, "P4": {"Vzz_1e21_V_per_m2": 2.87, "asymmetry": 0.97}, "O1": {"Vzz_1e21_V_per_m2": 8.6, "asymmetry": 0.55, "Vzz_axis": "at 13° to its shortest bond (to P)", "isotope": "17O", "quadrupole_coupling_size_MHz": 5.32, "highest_NQR_line_MHz": 1.52}, "O2": {"Vzz_1e21_V_per_m2": -9.56, "asymmetry": 0.98, "isotope": "17O", "quadrupole_coupling_size_MHz": 5.92, "highest_NQR_line_MHz": 1.57}, "O3": {"Vzz_1e21_V_per_m2": -8.63, "asymmetry": 0.9, "Vzz_axis": "along b", "isotope": "17O", "quadrupole_coupling_size_MHz": 5.34, "highest_NQR_line_MHz": 1.43}, "O4": {"Vzz_1e21_V_per_m2": 9.55, "asymmetry": 0.56, "Vzz_axis": "at 25° to its shortest bond (to P)", "isotope": "17O", "quadrupole_coupling_size_MHz": 5.91, "highest_NQR_line_MHz": 1.68}, "O5": {"Vzz_1e21_V_per_m2": 9.72, "asymmetry": 0.66, "Vzz_axis": "along c", "isotope": "17O", "quadrupole_coupling_size_MHz": 6.02, "highest_NQR_line_MHz": 1.68}, "O6": {"Vzz_1e21_V_per_m2": 10.5, "asymmetry": 0.47, "Vzz_axis": "at 21° to its shortest bond (to P)", "isotope": "17O", "quadrupole_coupling_size_MHz": 6.51, "highest_NQR_line_MHz": 1.88}, "O7": {"Vzz_1e21_V_per_m2": 10.2, "asymmetry": 0.27, "Vzz_axis": "at 13° to its shortest bond (to P)", "isotope": "17O", "quadrupole_coupling_size_MHz": 6.29, "highest_NQR_line_MHz": 1.86}, "O8": {"Vzz_1e21_V_per_m2": 9.93, "asymmetry": 0.86, "Vzz_axis": "at 29° to its shortest bond (to P)", "isotope": "17O", "quadrupole_coupling_size_MHz": 6.15, "highest_NQR_line_MHz": 1.66}, "O9": {"Vzz_1e21_V_per_m2": -9.77, "asymmetry": 0.34, "Vzz_axis": "at 81° to its shortest bond (to P)", "isotope": "17O", "quadrupole_coupling_size_MHz": 6.05, "highest_NQR_line_MHz": 1.78}, "O10": {"Vzz_1e21_V_per_m2": -10.6, "asymmetry": 0.45, "Vzz_axis": "at 84° to its shortest bond (to P)", "isotope": "17O", "quadrupole_coupling_size_MHz": 6.57, "highest_NQR_line_MHz": 1.9}, "O11": {"Vzz_1e21_V_per_m2": 8.01, "asymmetry": 0.74, "Vzz_axis": "at 19° to its shortest bond (to P)", "isotope": "17O", "quadrupole_coupling_size_MHz": 4.96, "highest_NQR_line_MHz": 1.37}, "O12": {"Vzz_1e21_V_per_m2": -10.7, "asymmetry": 0.49, "Vzz_axis": "at 84° to its shortest bond (to P)", "isotope": "17O", "quadrupole_coupling_size_MHz": 6.61, "highest_NQR_line_MHz": 1.9}}}, "ground_state": {"method": "r²SCAN+U", "program": "our DFT code", "energy_above_hull_meV_per_atom": 108, "magnetic_order": "ferromagnetic"}, "notes_on_the_results": {"notes": ["By Löwdin's projections, O10's p orbital along the axis of Vzz holds 1.84 electrons, and the two across it 1.61 each on average; O12's p orbital along the axis of Vzz holds 1.83 electrons, and the two across it 1.61 each on average; O6's p orbital along the axis of Vzz holds 1.54 electrons, and the two across it 1.76 each on average. These counts move charge from anions to cations, so they compare only between sites with like neighbours, and to about 0.03 electron. In our tests such counts followed large changes of a gradient, but not always those of about 10%.", "The gradient at Ni1, Ni2 and Ni3 is less sure than the known error says. In our repeats of gradients over 0.3 × 10²¹ V/m² that passed our other checks, our DFT code's and VASP's sizes differed by over a quarter at 17 of 48 sites of Ni and 12 of 44 of Ir, against 4% of all others.", "At Ni1, Ni2, Ni3, Cr, P1, P2, P3 and P4, a coarser mesh of k-points may change the gradient by up to a quarter, or by 0.04 × 10²¹ V/m² where it is small.", "Where the asymmetry is near 1, Vzz's sign and axis say little.", "The remaining notes are on the crystal's structure and ground state.", "The electrons with a U may settle in several states, and this is the lowest that a search found in this cell.", "The crystal comes out as a metal with its U, which suits insulators: a U favours moments, and an order of charges or orbitals that would open a gap can be missed."]}, "run_times": {"this_property": ["Our DFT code, r²SCAN+U single point with electric field gradients, 2 runs (24 atoms, spin-polarised): 2.6 min (378 k-points) and 5.1 min (770 k-points) on 16 vCPUs (AMD EPYC).", "Our DFT code, r²SCAN+U single point (24 atoms, 378 k-points, spin-polarised): 3.7 min on 16 vCPUs (AMD EPYC).", "Together these used 3.0 vCPU-hours."]}}